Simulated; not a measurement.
{"formula": "SrZn2In5", "space_group": "Immm", "property": "relaxed structure and formation energy", "method": {"name": "r²SCAN", "program": "dft", "known_error": "On alloys and other crystals with few anions or none in our tests, it missed measured formation enthalpies by 0.05 eV per atom and volumes by 1.5% on average. Its competing phases and elements may have used any of our builds. Put on one zero, their energies agreed within 0.13 meV per atom in nine of ten, but about one magnetic run in fifty ended in another state."}, "notes": ["A learned potential took the relaxation's first steps, and DFT finished it. No distortion of lower symmetry was looked for, except any that an order of spins or orbitals brings, so the crystal may be unstable against one.", "The hull is built from a list of measured and predicted phases of these elements, in the same method. Most of those were relaxed by a learned potential and then loosely by DFT, which in a few left the potential's cell as it was.", "The states at the Fermi level are averaged over about 0.1 eV.", "A label such as In1 counts that element's sites, in the structure's order.", "The formation energy is relative to fcc Sr (ferromagnetic in r²SCAN, unlike the real metal; the moments lower that metal by about 8 meV per Sr atom), hcp Zn and tetragonal In.", "Our list of phases has no other structure of this formula, so none was compared."], "values": {"formation_energy_eV_per_atom": -0.202, "energy_above_hull_meV_per_atom": 76, "cohesive_energy_eV_per_atom": 2.29, "band_gap_eV": 0.0, "states_at_fermi_level_per_eV_per_atom": 0.35, "unenhanced_sommerfeld_coefficient_mJ_per_K2_per_mol_of_atoms": 0.83, "density_g_per_cm3": 6.59, "volume_Å3_per_atom": 24.95, "magnetic_order": "none", "dimensions_of_bonding": 3, "is_polar": false, "nearest_neighbours_Å": {"Zn–In": 2.67, "Sr–Zn": 3.57}, "neighbours": {"Sr": "4 Zn at 3.57 Å and 14 In (8 at 3.70, 2 at 3.93 and 4 at 4.17 Å)", "Zn": "7 In (2 at 2.67, 1 at 2.75 and 4 at 3.01 Å) and 2 Sr at 3.57 Å", "In1": "2 Zn at 2.75 Å (180° apart), 8 In at 3.19 Å and 2 Sr at 3.93 Å [cuboctahedron]", "In2": "3 Zn (1 at 2.67 and 2 at 3.01 Å), 6 In at 3.04 to 3.39 Å and 3 Sr (2 at 3.70 and 1 at 4.17 Å)"}, "lowest_mixture_of_other_formulas": [{"formula": "SrIn6", "space_group": "P4/nbm", "share_of_atoms": 0.719, "formation_energy_eV_per_atom": -0.297, "structure_is_from": "Alexandria"}, {"formula": "Sr4Zn51", "space_group": "R-3", "share_of_atoms": 0.267, "formation_energy_eV_per_atom": -0.219, "structure_is_from": "the Materials Project"}, {"formula": "SrZnIn3", "space_group": "I4mm", "share_of_atoms": 0.015, "formation_energy_eV_per_atom": -0.421, "structure_is_from": "the Materials Project"}], "energy_above_that_mixture_meV_per_atom": 76}, "structure": {"cell": {"a": 4.646, "b": 7.869, "c": 10.917}, "sites": [["Sr", "2a", 0, 0, 0], ["Zn", "4j", 0.5, 0, 0.2483], ["In", "2d", 0.5, 0, 0.5], ["In", "8l", 0, 0.193, 0.3555]], "relaxed_in": "r²SCAN", "before_relaxation": {"source": "a calculated one from the Alexandria database", "space_group": "Immm", "cell": {"a": 4.607, "b": 8.342, "c": 10.773}, "sites": [["Sr", "2a", 0, 0, 0], ["Zn", "4j", 0.5, 0, 0.2394], ["In", "2d", 0.5, 0, 0.5], ["In", "8l", 0, 0.1922, 0.3521]]}}, "notes_on_the_results": {"notes": ["No moments survive from a start with parallel spins."]}, "run_times": {"relaxation_and_ground_state": ["The learned potential PET-MAD, first guess at the structure, which DFT may not use (8 atoms): 12 s on 4 vCPUs (Intel Xeon).", "r²SCAN single point, 4 runs (8 atoms): from 6 s (45 k-points, spin-polarised) to 17 s (192 k-points, spin-polarised, light settings) on 4 vCPUs, summing to 46 s.", "r²SCAN relaxation, 2 runs (8 atoms): 12 s (192 k-points, 9 steps) and 13 s (540 k-points, 5 steps) on 16 vCPUs.", "r²SCAN single point with band energies (8 atoms, 288 k-points, bands at 193 k-points): 11 s on 16 vCPUs (AMD EPYC).", "Together these used 13 vCPU-minutes."]}}